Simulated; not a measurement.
{"formula": "LaMgSn", "space_group": "P4/nmm", "property": "relaxed structure and formation energy", "method": {"name": "r²SCAN", "program": "dft", "known_error": "On alloys and other crystals with few anions or none in our tests, it missed measured formation enthalpies by 0.05 eV per atom and volumes by 1.5% on average. Its competing phases and elements may have used any of our builds. Put on one zero, their energies agreed within 0.13 meV per atom in nine of ten, but about one magnetic run in fifty ended in another state."}, "notes": ["A learned potential took the relaxation's first steps, and DFT finished it. No distortion of lower symmetry was looked for, except any that an order of spins or orbitals brings, so the crystal may be unstable against one.", "The values with spin–orbit coupling rest on a further run, with no atom moved and the spins started along c. All the others leave it out.", "The hull is built from a list of measured and predicted phases of these elements, in the same method. Most of those were relaxed by a learned potential and then loosely by DFT, which in a few left the potential's cell as it was.", "The states at the Fermi level are averaged over about 0.1 eV.", "The formation energy is relative to double hcp La, hcp Mg and grey Sn.", "r²SCAN puts grey tin, the reference for Sn, about 0.1 eV per atom too far below white tin, the metal (against the real difference in Mehl et al., arXiv:2010.07168). So a metal's formation energy can be about 0.1 eV too high for each Sn atom, as our fit to measured intermetallics also finds, with a wide scatter. That changes its energy above the hull only where elemental Sn is a competing phase.", "r²SCAN can give a metal moments that are too large, or that the real one lacks, and can choose the wrong order."], "values": {"formation_energy_eV_per_atom": -0.691, "energy_above_hull_meV_per_atom": 16, "cohesive_energy_eV_per_atom": 3.66, "band_gap_eV": 0.0, "states_at_fermi_level_per_eV_per_atom": 0.36, "unenhanced_sommerfeld_coefficient_mJ_per_K2_per_mol_of_atoms": 0.85, "density_g_per_cm3": 5.47, "volume_Å3_per_atom": 28.51, "magnetic_order": "ferromagnetic", "kind_of_order_is_decided_in_this_method": true, "net_moment_μB_per_formula_unit": 0.85, "formation_energy_with_spin_orbit_eV_per_atom": -0.693, "band_gap_with_spin_orbit_eV": 0.0, "states_at_fermi_level_with_spin_orbit_per_eV_per_atom": 0.31, "dimensions_of_bonding": 3, "is_polar": false, "nearest_neighbours_Å": {"Mg–Sn": 2.97, "La–Sn": 3.38}, "neighbours": {"La": "5 Sn (4 at 3.38 and 1 at 3.40 Å), 4 Mg at 3.66 Å and 4 La at 4.05 Å", "Mg": "4 Sn at 2.97 Å, 4 Mg at 3.24 Å and 4 La at 3.66 Å", "Sn": "4 Mg at 2.97 Å and 5 La (4 at 3.38 and 1 at 3.40 Å)"}, "lowest_mixture_of_other_formulas": [{"formula": "La2MgSn2", "space_group": "P4/mbm", "share_of_atoms": 0.714, "formation_energy_eV_per_atom": -0.797, "structure_is_by_analogy": true}, {"formula": "La2Mg17", "space_group": "P6_3/mmc", "share_of_atoms": 0.151, "formation_energy_eV_per_atom": -0.093, "structure_is_from": "the Materials Project"}, {"formula": "La4Mg7Sn6", "space_group": "C2/m", "share_of_atoms": 0.135, "formation_energy_eV_per_atom": -0.622, "structure_is_by_analogy": true}], "energy_above_that_mixture_meV_per_atom": -23}, "structure": {"origin_choice": 2, "cell": {"a": 4.581, "c": 8.151}, "sites": [["La", "2c", 0.25, 0.25, 0.3506], ["Mg", "2a", 0.75, 0.25, 0], ["Sn", "2c", 0.25, 0.25, 0.7683]], "relaxed_in": "r²SCAN", "before_relaxation": {"source": "a calculated one from the Alexandria database", "space_group": "P4/nmm", "origin_choice": 2, "cell": {"a": 4.599, "c": 8.093}, "sites": [["La", "2c", 0.25, 0.25, 0.3481], ["Mg", "2a", 0.75, 0.25, 0], ["Sn", "2c", 0.25, 0.25, 0.7641]]}}, "notes_on_the_results": {"notes": ["The crystal lies 16 meV per atom above another structure of this formula, one built by analogy with a form of PrMgSn, in space group I4/mmm. That structure has a formation energy of −0.706 eV per atom and 29.0 Å³ per atom, and is listed with 6 atoms in its primitive cell. On its own mesh of k-points, that structure's gap is zero in r²SCAN."]}, "run_times": {"relaxation_and_ground_state": ["The learned potential PET-MAD, first guess at the structure, which DFT may not use (6 atoms): 12 s on 4 vCPUs (AMD EPYC).", "r²SCAN single point, 8 runs: from 8 s (6 atoms, 192 k-points, light settings) to 41 s (6 atoms, 512 k-points, spin-polarised) on 4 vCPUs (Intel Xeon), summing to 3.0 min.", "r²SCAN single point, 3 runs (spin-polarised): from 9 s (12 atoms, 96 k-points, light settings) to 37 s (24 atoms, 64 k-points, light settings) on 16 vCPUs (Intel Xeon), summing to 71 s.", "r²SCAN relaxation, 2 runs (spin-polarised, 5 steps): 12 s (6 atoms, 216 k-points) and 18 s (12 atoms, 128 k-points) on 16 vCPUs (Intel Xeon).", "r²SCAN single point (6 atoms, 192 k-points, spin-polarised, light settings): 67 s on 4 vCPUs (Intel Xeon).", "r²SCAN single point with band energies (6 atoms, 512 k-points, bands at 144 k-points, spin-polarised): 24 s on 16 vCPUs (Intel Xeon).", "r²SCAN single point with density of states (6 atoms, 128 k-points, 1,024-point k-mesh for the density of states, spin-polarised): 31 s on 4 vCPUs (Intel Xeon).", "r²SCAN+SOC single point with density of states (6 atoms, 128 k-points, 1,024-point k-mesh for the density of states): 31 s on 16 vCPUs (Intel Xeon).", "Together these used 61 vCPU-minutes."]}}